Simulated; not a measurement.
{"formula": "Pd3Pt2Sn2", "space_group": "C2/m", "property": "relaxed structure and formation energy", "method": {"name": "r²SCAN", "program": "our DFT code", "known_error": "On alloys and other crystals with few anions or none in our tests, it missed measured formation enthalpies by 0.05 eV per atom and volumes by 1.5% on average. Its competing phases and elements may have used any of our builds. Put on one zero, their energies agreed within 0.13 meV per atom in nine of ten, but about one magnetic run in fifty ended in another state."}, "notes": ["A learned potential took the relaxation's first steps, and DFT finished it. No distortion of lower symmetry was looked for, except any that an order of spins or orbitals brings, so the crystal may be unstable against one.", "The values with spin–orbit coupling rest on a further run, with no atom moved. All the others leave it out. In our tests on six compounds, our DFT code and VASP differed by 0.01 eV per atom on average in the coupling's effect on the formation energy.", "The hull is built from a list of measured and predicted phases of these elements, in the same method. Most of those were relaxed by a learned potential and then loosely by DFT, which in a few left the potential's cell as it was.", "In our tests the cohesive energies of 22 transition metals missed by 0.4 eV per atom on average, and a compound carries its elements' errors in proportion.", "The states at the Fermi level are averaged over about 0.1 eV.", "A label such as Pd1 counts that element's sites, in the structure's order.", "The formation energy is relative to fcc Pd (ferromagnetic in r²SCAN, unlike the real metal; the moments lower that metal by about 10 meV per Pd atom), fcc Pt and grey Sn.", "Our list of phases has no other structure of this formula, so none was compared.", "r²SCAN puts grey tin, the reference for Sn, about 0.1 eV per atom too far below white tin, the metal (against the real difference in Mehl et al., arXiv:2010.07168). So a metal's formation energy can be about 0.1 eV too high for each Sn atom, as our fit to measured intermetallics also finds, with a wide scatter. That changes its energy above the hull only where elemental Sn is a competing phase."], "structure": {"cell": {"a": 8.776, "b": 4.115, "c": 6.655, "beta": 103.14}, "sites": [["Pd", "2a", 0, 0, 0], ["Pd", "4i", 0.1312, 0, 0.4287], ["Pt", "4i", 0.4025, 0, 0.2476], ["Sn", "4i", 0.3009, 0, 0.8164]], "relaxed_in": "r²SCAN", "before_relaxation": {"source": "a calculated one from the Alexandria database", "space_group": "C2/m", "cell": {"a": 8.848, "b": 4.147, "c": 6.7, "beta": 103.01}, "sites": [["Pd", "2a", 0, 0, 0], ["Pd", "4i", 0.1316, 0, 0.4291], ["Pt", "4i", 0.4049, 0, 0.2517], ["Sn", "4i", 0.2997, 0, 0.8181]]}}, "values": {"formation_energy_eV_per_atom": -0.422, "energy_above_hull_meV_per_atom": 77, "cohesive_energy_eV_per_atom": 4.73, "band_gap_eV": 0.0, "states_at_fermi_level_per_eV_per_atom": 0.37, "unenhanced_sommerfeld_coefficient_mJ_per_K2_per_mol_of_atoms": 0.86, "density_g_per_cm3": 13.43, "volume_Å3_per_atom": 16.72, "magnetic_order": "none", "formation_energy_with_spin_orbit_eV_per_atom": -0.396, "band_gap_with_spin_orbit_eV": 0.0, "states_at_fermi_level_with_spin_orbit_per_eV_per_atom": 0.37, "dimensions_of_bonding": 3, "is_polar": false, "nearest_neighbours_Å": {"Pd–Sn": 2.67, "Pt–Sn": 2.69}, "neighbours": {"Pd1": "6 Sn (4 at 2.79 and 2 at 3.15 Å), 2 Pd at 2.82 Å and 4 Pt at 2.89 Å", "Pd2": "3 Sn (1 at 2.67 and 2 at 2.77 Å), 4 Pd (1 at 2.68, 1 at 2.82 and 2 at 2.93 Å) and 5 Pt (1 at 2.90, 2 at 2.93 and 2 at 3.04 Å) [cuboctahedron]", "Pt": "4 Sn (2 at 2.69, 1 at 2.73 and 1 at 2.80 Å), 7 Pd at 2.89 to 3.04 Å and 1 Pt at 3.41 Å", "Sn": "6 Pd (5 at 2.67 to 2.79 and 1 at 3.15 Å) and 4 Pt (2 at 2.69, 1 at 2.73 and 1 at 2.80 Å)"}, "shortest_distances_of_other_pairs_Å": {"Sn–Sn": 3.46}, "lowest_mixture_of_other_formulas": [{"formula": "Pd2PtSn", "space_group": "P4/mmm", "share_of_atoms": 0.857, "formation_energy_eV_per_atom": -0.481, "structure_is_from": "Alexandria"}, {"formula": "PtSn", "space_group": "P6_3/mmc", "share_of_atoms": 0.143, "formation_energy_eV_per_atom": -0.607, "structure_is_from": "the Materials Project"}], "energy_above_that_mixture_meV_per_atom": 77}, "notes_on_the_results": {"notes": ["No lower state came from starting with parallel spins."]}, "run_times": {"relaxation_and_ground_state": ["The learned potential PET-MAD, first guess at the structure, which DFT may not use (7 atoms): 10 s on 4 vCPUs (AMD EPYC).", "Our DFT code, r²SCAN single point, 4 runs (7 atoms): from 7 s (100 k-points, spin-polarised) to 20 s (288 k-points, spin-polarised, light settings) on 4 vCPUs (AMD EPYC), summing to 59 s.", "Our DFT code, r²SCAN single point (7 atoms, 784 k-points): 10 s on 16 vCPUs (AMD EPYC).", "Our DFT code, r²SCAN relaxation, 2 runs (7 atoms): 18 s (405 k-points, 7 steps) and 19 s (784 k-points, 4 steps) on 16 vCPUs (AMD EPYC).", "Our DFT code, r²SCAN single point with band energies (7 atoms, 400 k-points, bands at 482 k-points): 10 s on 16 vCPUs (AMD EPYC).", "Our DFT code, r²SCAN single point with density of states (7 atoms, 192 k-points, 1,536-point k-mesh for the density of states): 10 s on 16 vCPUs (AMD EPYC).", "Our DFT code, r²SCAN+SOC single point with density of states (7 atoms, 192 k-points, 1,536-point k-mesh for the density of states): 35 s on 16 vCPUs (AMD EPYC).", "Together these used 32 vCPU-minutes."]}}